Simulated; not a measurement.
{"formula": "LaGaIrO6", "space_group": "P-31c", "property": "lattice thermal conductivity", "of": {"temperature_K": 600}, "method": {"name": "the phonons' Boltzmann equation with three-phonon, four-phonon and isotope scattering but none by spins, and wave-like tunnelling between branches, on forces from r²SCAN", "program": "The DFT code, phono3py 4.13 and FourPhonon 1.3, with our own scripts for the force constants", "known_error": "In our test of r²SCAN near 300 K on 7 crystals with such strongly damped phonons, it was typically a factor of 1.4 from the measured value, and mostly too low. None of those was a metal or a magnet, or held hydrogen."}, "notes": ["The crystal is taken as perfectly ordered, and any mixing of its elements on one kind of site, as in a solid solution, would usually lower the conductivity, and greatly if their masses differ widely.", "The conductivity is a mean over directions, for the perfect lattice as it is at 0 K, whether or not that survives to this temperature.", "The force constants were fitted to the forces in 40 randomly displaced supercells, with Born charges found by perturbation theory with PBEsol+U, on the crystal as relaxed in that, with a U of 2.5 eV on Ir.", "The strongest bonds set the cubic forces' share, which says little of a loosely held atom.", "The carriers' medians are weighted by the heat that each mode carries, and that of the free path needn't be the product of the other two. These medians follow whichever modes still carry the heat, so more scattering can raise them.", "Branches are counted from the lowest at each wavevector.", "The phonons' mesh has 405 wavevectors, and a listed mode's share of the heat is that of all its equivalent wavevectors together. The modes nearest Γ also stand for the longer waves that the mesh misses, so their shares, and those of the lowest frequencies, depend on the mesh.", "Tunnelling between branches is in the conductivity, and is left out of the shares of the heat and of the medians.", "The heat capacity and the diffusivity too are the vibrations' alone.", "Wavevectors q are in the reciprocal axes of the conventional cell.", "The values leave out spin–orbit coupling.", "The remaining notes are on the crystal's structure and ground state.", "The magnetic orders were compared without spin–orbit coupling, which is strong on Ir, and can change which is lowest.", "r²SCAN can choose the wrong magnetic order, or give one to a crystal that really has none."], "caution": "Some of these results are doubtful; see the notes after them.", "structure": {"cell": {"a": 5.153, "c": 10.382}, "sites": [["La", "2b", 0, 0, 0], ["Ga", "2c", "1/3", "2/3", 0.25], ["Ir", "2d", "2/3", "1/3", 0.25], ["O", "12i", 0.0078, 0.3747, 0.6465]], "relaxed_in": "r²SCAN", "starting_structure": "a calculated one from the Alexandria database"}, "values": {"conductivity_W_per_m_K": 2.0, "conductivity_by_axis_W_per_m_K": {"a": 2.1, "b": 2.1, "c": 1.8}, "isotopically_pure_conductivity_W_per_m_K": 2.0, "conductivity_in_100_nm_grains_W_per_m_K": 1.8, "conductivity_by_axis_within_one_100_nm_grain_W_per_m_K": {"a": 1.9, "b": 1.9, "c": 1.5}, "frequency_below_which_heat_is_carried_in_100_nm_grains_cm-1": {"50%": 60, "90%": 208}, "percent_of_heat_by_the_lowest_three_branches_in_100_nm_grains": 58, "lattice_thermal_diffusivity_mm2_per_s": 0.69, "isochoric_heat_capacity_MJ_per_m3_K": 2.9, "heat_carriers": {"median_free_path_nm": 6.6, "median_speed_km_per_s": 2.6, "median_lifetime_ps": 2.7, "percent_of_heat_capacity_that_carries_half_the_heat": 1.4}, "frequency_below_which_heat_is_carried_cm-1": {"50%": 56, "90%": 168}, "percent_of_heat_by_frequency_cm-1": {"0 to 50": 42, "50 to 100": 39, "100 to 150": 6, "150 to 200": 3, "200 to 250": 2, "250 to 300": 2, "over 300": 5}, "percent_of_heat_by_branch": {"1": 18, "2": 23, "3": 21, "4": 8, "5": 7, "6": 3, "7 to 54": 20}, "modes_that_carry_the_most_heat": [{"branch": 3, "at": "q = (1/9, 0, 0)", "equivalent_wavevectors": 6, "frequency_cm-1": 48, "speed_km_per_s": 5.6, "lifetime_ps": 6.6, "percent_of_heat": 6.8}, {"branch": 2, "at": "q = (1/9, 0, 1/5)", "equivalent_wavevectors": 12, "frequency_cm-1": 28, "speed_km_per_s": 3.1, "lifetime_ps": 11, "percent_of_heat": 5.8}, {"branch": 1, "at": "q = (1/9, 0, 1/5)", "equivalent_wavevectors": 12, "frequency_cm-1": 27, "speed_km_per_s": 3.1, "lifetime_ps": 10, "percent_of_heat": 5.1}, {"branch": 3, "at": "q = (1/9, 0, 1/5)", "equivalent_wavevectors": 12, "frequency_cm-1": 57, "speed_km_per_s": 5.1, "lifetime_ps": 2.7, "percent_of_heat": 3.9}, {"branch": 3, "at": "q = (0, 0, 1/5)", "equivalent_wavevectors": 2, "frequency_cm-1": 32, "speed_km_per_s": 4.8, "lifetime_ps": 19, "percent_of_heat": 3.8}, {"branch": 2, "at": "q = (1/9, 0, 0)", "equivalent_wavevectors": 6, "frequency_cm-1": 28, "speed_km_per_s": 3.3, "lifetime_ps": 9.3, "percent_of_heat": 3.2}, {"branch": 2, "at": "q = (1/9, 0, 2/5)", "equivalent_wavevectors": 12, "frequency_cm-1": 44, "speed_km_per_s": 2.9, "lifetime_ps": 4.5, "percent_of_heat": 1.5}, {"branch": 2, "at": "q = (1/9, 1/9, 0)", "equivalent_wavevectors": 6, "frequency_cm-1": 40, "speed_km_per_s": 2.8, "lifetime_ps": 8.4, "percent_of_heat": 1.5}], "heat_capacity_weighted_anharmonic_linewidth_percent_of_frequency": 5.3, "cubic_forces_at_classical_thermal_displacements_percent_of_harmonic": 21, "four_phonon_percent_of_heat_carrying_phonons_scattering": 10, "tunnelling_percent_of_conductivity": 23}, "ground_state": {"method": "r²SCAN", "program": "dft", "energy_above_hull_meV_per_atom": 11, "magnetic_order": "antiferromagnetic", "kind_of_order_is_decided_in_this_method": false}, "notes_on_the_results": {"notes": ["The forces are those of the antiferromagnetic state that was calculated, at 0 K. Its spins then have less symmetry than the crystal, so the fit averages the force constants over their domains, and misses the harmonic forces by 0.9%. Heat that the spins carry is left out, and so is their scattering of phonons. That scattering would lower the lattice's part, above all where the spins are disordered. In our test at 300 K, MnF₂, MnO and MnTe, and NiO and Fe₂O₃ with a U, came out at 0.7 to 1.4 times their measured conductivities, but Cr₂O₃ at 3.4 times.", "The conductivity would be 9% higher without four-phonon scattering, and 1% lower in the relaxation-time approximation.", "Our own correction for the longest sound waves, which phono3py's mesh samples poorly, gives 9% of the conductivity.", "The grains' walls are taken to scatter every phonon. The conductivity in grains includes 0.46 W/(m K) of tunnelling, which was calculated again with the walls' scattering added to the modes' widths. The values by axis within one grain include tunnelling.", "Tunnelling isn't calculated again for the mean values without four-phonon scattering and with one isotope of each element, but is held at 0.46 W/(m K).", "By the fitted force constants, the lowest optical mode at Γ is 71 cm⁻¹, moving the atoms mostly perpendicular to c, with 54% of its kinetic energy on Ir, 26% on O and 19% on Ga; and the lowest mode of the waves that double the cell, at M, is 10 cm⁻¹, moving the atoms mostly perpendicular to c, with 53% of its kinetic energy on La, 22% on Ir and 17% on O. Under 40 cm⁻¹ the fit can be off by tens of cm⁻¹, and can hide a weak instability. A mode can be low because its atoms are heavy, so these shares needn't show which atom is held most loosely.", "At 600 K its phonons are strongly damped. Heat then also shifts their frequencies, which is left out, and can change the value by a third or more.", "In its harmonic spectrum, by frozen waves, a mode at Γ or on the zone's boundary is too soft, beside the calculation's noise, to be sure of its frequency or that it's real.", "The remaining notes are on the crystal's structure and ground state.", "The magnetic order is undecided, since the states that were compared may fill their orbitals differently.", "Without a U, the gap in r²SCAN of a compound with moments on an open d shell can be several times too narrow."]}, "run_times": {"this_property": ["Drawing of randomly displaced supercells: 3 s on 4 vCPUs (AMD EPYC).", "r²SCAN single point, 44 runs (spin-polarised): from 37 s (144 atoms, 4 k-points) to 3.0 min (180 atoms, 9 k-points) on 16 vCPUs (AMD EPYC), summing to 54 min.", "PBEsol+U single point, 6 runs (36 atoms, 24 k-points, spin-polarised): 23 to 46 s each on 4 vCPUs (Intel Xeon), summing to 3.8 min.", "PBEsol+U single point, 2 runs (36 atoms, spin-polarised): 23 s (96 k-points) and 23 s (90 k-points) on 16 vCPUs (AMD EPYC).", "PBEsol+U search for the lowest filling of the orbitals (36 atoms, 6 k-points, spin-polarised, light settings): 23 s on 4 vCPUs (Intel Xeon).", "PBEsol+U relaxation (36 atoms, 54 k-points, spin-polarised, 6 steps): 31 s on 16 vCPUs (AMD EPYC).", "PBEsol+U single point with band energies, 3 runs (36 atoms, 90 k-points, spin-polarised): from 26 s (bands at 10 k-points) to 1.7 min (bands at 121 k-points) on 16 vCPUs (AMD EPYC), summing to 2.7 min.", "PBEsol+U DFPT permittivity and Born charges with their ground state (36 atoms, 90 k-points, further k-points of its own for the field's response, spin-polarised): 4.8 min on 16 vCPUs (AMD EPYC).", "phono3py and FourPhonon, phonon Boltzmann transport with three-phonon scattering and randomly sampled four-phonon processes, after a fit of force constants to given forces (18 atoms, 405 three-phonon q-points): 6.3 min on 16 vCPUs (AMD EPYC).", "Together these used 19 vCPU-hours."]}}